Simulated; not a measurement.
{"material": "amorphous W₇₁Mg₂₉", "family": "amorphous metals", "design": {"base": "W", "second": "Mg", "second_percent": 29, "third": null, "third_percent": 0, "fourth": null, "fourth_percent": 0}, "nominal_atomic_percent": {"Mg": 29.0, "W": 71.0}, "method": "One cell of this glass, which learned potentials quenched from the melt and DFT then relaxed. One cell's values scatter about the glass's. So fast a quench leaves more disorder than a real glass has, and the composition may really crystallise or unmix. VASP then calculated the cells in r²SCAN at one k-point, without spin. A cell counts as relaxed if no force is over 0.15 eV/Å. For the moduli, our DFT code relaxed the atoms of this cell further, to a tolerance of 0.01 eV/Å, in r²SCAN at one k-point, at VASP's volume and with spin treated as in VASP. No atom moved by more than 0.08 Å. Our DFT code then relaxed the atoms again under each of six strains, at ±1%. A cell gives no moduli if an atom then moves by over 0.15 Å. One k-point is coarse for a metal, so a finer mesh could move the moduli either way. The moduli are Voigt's averages, an upper bound. Neighbours are counted within the mean of their solid-angle shells, and their means are over the atoms. The mean bond length is over all those pairs. The check against measurements used each kind of bond's median instead, and not this mean. The formation energy is from the elements' crystals and molecules, whose runs had their own cutoff and k-meshes, with no correction.", "check_against_measurements": {"summary": "Against measurements on amorphous metals, this method's mean error, and its root-mean-square error in a change, were: density 3% high and 9% (31 cases); Young's modulus 9% low and 17% (58 cases, and 2 with no value). Over amorphous materials of all sorts, they were 1% high and 2% for 50 bond lengths, and 1% high and 13% for 53 coordination numbers. No formation energy or thermal conductivity was compared. Magnetisations were compared almost only for alloys rich in Fe, Co and Ni. The spins start parallel, so a dilute alloy can keep a moment here and really be no ferromagnet, as Co₄₅Y₅₅ did, with 0.12 T. Moduli for which DFT relaxed the atoms under strain, as here, weren't compared with measurements. In those that were, a learned potential proposed how the atoms shift, which relaxes them less fully, and so gives stiffer values. So this record's method is probably further below measured moduli, on average, than that comparison shows.", "properties": {"density": {"bar": "missed, with an error in a change of 9%, against a bar of 5.5% and 80% for predicting no change", "least_change_taken_as_resolved": "10%"}, "Young's modulus": {"bar": "unchecked", "least_change_taken_as_resolved": "22%"}}}, "caution": "Some of these results are doubtful; see the notes after them.", "atoms_in_the_cell": {"Mg": 29, "W": 71}, "density_g_per_cm3": 12.986, "youngs_modulus_gpa": 119.372, "mean_coordination": 12.56, "mean_bond_length_angstrom": 2.959, "formation_energy_ev_per_atom": 0.498, "bulk_modulus_gpa": 142.864, "shear_modulus_gpa": 43.863, "failures": [], "structure_from_the_learned_potential": {"cubic_cell_side_angstrom": 12.116, "positions_angstrom": {"Mg": [[3.309, 4.123, 8.335], [5.771, 4.865, 6.186], [3.414, 0.354, 6.38], [1.768, 5.717, 10.817], [4.967, 0.607, 3.611], [5.979, 4.052, 9.124], [7.067, 7.342, 4.339], [9.607, 11.142, 0.023], [4.428, 8.131, 2.657], [2.497, 5.565, 5.992], [4.917, 5.49, 3.596], [3.676, 2.964, 4.992], [1.85, 5.328, 3.001], [4.502, 3.319, 2.152], [1.672, 7.866, 1.549], [4.429, 7.557, 5.599], [2.353, 7.811, 8.346], [11.982, 2.404, 3.249], [2.317, 0.796, 2.568], [4.574, 10.684, 1.822], [3.607, 8.374, 11.625], [4.185, 5.749, 0.548], [3.508, 1.343, 9.198], [0.767, 0.507, 8.564], [1.013, 3.435, 0.653], [11.757, 5.019, 5.095], [5.097, 6.761, 8.377], [1.325, 2.582, 6.719], [10.777, 5.024, 2.433]], "W": [[7.488, 11.045, 10.377], [5.706, 9.916, 4.566], [1.82, 8.043, 4.577], [11.814, 7.024, 9.266], [10.211, 9.291, 10.164], [7.462, 8.477, 9.422], [9.849, 9.886, 2.935], [11.298, 1.476, 11.347], [5.499, 11.647, 8.532], [10.096, 12.071, 9.394], [6.729, 8.837, 6.889], [6.892, 11.742, 0.714], [7.823, 6.199, 7.693], [6.233, 9.092, 12.04], [4.265, 9.843, 7.027], [7.696, 1.344, 8.642], [8.12, 3.499, 7.034], [8.728, 8.444, 0.023], [10.217, 5.312, 7.577], [10.463, 0.084, 4.203], [9.778, 8.444, 7.585], [2.529, 10.487, 9.6], [10.522, 2.52, 8.623], [11.942, 12.05, 1.437], [7.234, 9.633, 2.449], [0.545, 4.876, 8.07], [6.647, 6.875, 1.392], [6.502, 3.927, 12.085], [7.017, 1.98, 1.789], [0.945, 8.614, 10.973], [9.23, 7.351, 2.427], [11.224, 6.856, 12.035], [2.048, 10.676, 0.599], [3.775, 3.348, 11.214], [4.533, 11.258, 11.174], [5.706, 2.023, 7.087], [0.045, 9.715, 8.388], [8.754, 0.999, 6.23], [4.98, 9.266, 9.457], [0.153, 7.342, 6.56], [6.024, 1.598, 10.672], [0.046, 11.087, 10.905], [1.228, 2.982, 9.998], [11.408, 9.274, 0.91], [7.613, 4.644, 2.503], [6.65, 6.357, 10.855], [7.708, 0.003, 3.628], [1.623, 10.179, 6.39], [8.661, 10.188, 5.343], [8.843, 5.632, 0.228], [8.727, 4.973, 4.996], [1.917, 0.808, 11.479], [9.767, 7.369, 5.212], [11.104, 4.519, 10.569], [9.546, 0.949, 1.826], [8.547, 1.535, 11.256], [8.305, 10.728, 7.936], [10.885, 11.546, 6.874], [6.724, 2.59, 4.615], [0.778, 0.21, 5.053], [8.574, 4.008, 9.955], [11.71, 7.601, 3.356], [9.289, 6.637, 9.898], [9.184, 2.706, 3.794], [3.115, 10.319, 4.217], [4.341, 1.249, 0.5], [0.714, 10.321, 3.214], [11.375, 9.543, 5.341], [10.724, 2.554, 5.975], [6.408, 11.904, 6.041], [9.541, 3.263, 0.76]]}}, "structure_relaxed_by_dft": {"cubic_cell_side_angstrom": 12.072, "positions_angstrom": {"Mg": [[3.256, 3.999, 8.219], [5.657, 4.761, 6.195], [3.41, 0.389, 6.47], [1.795, 5.699, 10.689], [4.938, 0.669, 3.681], [5.919, 4.023, 9.084], [6.963, 7.192, 4.373], [9.567, 11.015, 0.068], [4.348, 8.095, 2.633], [2.373, 5.643, 6.065], [4.881, 5.439, 3.565], [3.481, 2.938, 4.974], [1.879, 5.333, 3.079], [4.433, 3.296, 2.136], [1.642, 7.736, 1.493], [4.433, 7.514, 5.533], [2.275, 7.851, 8.238], [0.021, 2.437, 3.287], [2.367, 0.749, 2.5], [4.597, 10.675, 1.889], [3.589, 8.276, 11.584], [4.075, 5.663, 0.555], [3.548, 1.283, 9.201], [0.826, 0.478, 8.687], [1.13, 3.446, 0.64], [11.646, 5.176, 5.087], [5.021, 6.716, 8.299], [1.18, 2.501, 6.762], [10.921, 4.971, 2.341]], "W": [[7.514, 10.982, 10.334], [5.856, 9.866, 4.439], [1.775, 8.117, 4.673], [11.754, 7.003, 9.211], [10.172, 9.176, 10.171], [7.362, 8.471, 9.409], [9.893, 9.82, 2.923], [11.29, 1.473, 11.296], [5.56, 11.518, 8.548], [10.114, 12.007, 9.415], [6.717, 8.857, 6.853], [6.881, 11.665, 0.696], [7.761, 6.259, 7.486], [6.185, 9.03, 12.017], [4.212, 9.779, 6.947], [7.733, 1.305, 8.618], [8.04, 3.469, 7.096], [8.653, 8.336, 0.093], [10.112, 5.37, 7.596], [10.493, 0.141, 4.134], [9.639, 8.34, 7.599], [2.513, 10.459, 9.568], [10.539, 2.472, 8.539], [11.942, 11.981, 1.473], [7.362, 9.407, 2.385], [0.442, 4.814, 8.044], [6.569, 6.761, 1.306], [6.522, 3.905, 12.011], [6.99, 1.966, 1.735], [0.958, 8.602, 10.843], [9.153, 7.108, 2.617], [11.215, 6.829, 11.995], [2.065, 10.575, 0.58], [3.767, 3.318, 11.113], [4.559, 11.159, 11.179], [5.661, 1.981, 7.036], [11.956, 9.77, 8.371], [8.602, 1.104, 6.018], [4.876, 9.219, 9.385], [12.056, 7.52, 6.512], [6.006, 1.54, 10.579], [0.044, 11.037, 10.955], [1.235, 2.972, 9.957], [11.439, 9.219, 0.924], [7.581, 4.583, 2.51], [6.571, 6.301, 10.783], [7.695, 12.017, 3.49], [1.561, 10.274, 6.453], [8.688, 10.171, 5.297], [8.855, 5.663, 0.341], [8.655, 4.885, 5.003], [1.955, 0.793, 11.471], [9.574, 7.444, 5.21], [11.073, 4.458, 10.524], [9.548, 0.902, 1.778], [8.529, 1.475, 11.213], [8.413, 10.693, 7.891], [10.945, 12.029, 6.776], [6.779, 2.55, 4.658], [0.906, 0.275, 4.975], [8.514, 4.039, 9.902], [11.65, 7.624, 3.382], [9.185, 6.598, 9.923], [9.186, 2.657, 3.608], [3.229, 10.337, 4.386], [4.377, 1.263, 0.457], [0.814, 10.256, 3.235], [11.328, 9.756, 5.343], [10.598, 2.719, 5.881], [6.359, 11.806, 6.02], [9.539, 3.257, 0.664]]}}, "notes_on_the_results": {"known_limit": "A later test found that the cells of amorphous W₇₁Mg₂₉ have partly unmixed. On average, W is 91% of the atoms in a cell's richer half and 47% in the other, where a random mix would give about 78% and 64%. The means over the cells may therefore depend on their size, and needn't be a uniform film's."}, "run_times": ["melt and quench on the learned potential PET-MAD-S 1.6, 6 runs (100 atoms): 3,696 to 5,976 s each on 4 vCPUs (Intel Xeon).", "tight r²SCAN relaxation in our DFT code, 6 runs (100 atoms): 27 to 80 s each on 16 vCPUs (AMD EPYC).", "r²SCAN relaxations in our DFT code at a strain of each sign, 12 runs (100 atoms): 47 to 111 s each on 16 vCPUs (AMD EPYC, Intel Xeon)."]}